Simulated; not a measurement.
{"formula": "Bi3Te4O10Cl5", "space_group": "C2/m", "property": "effective masses", "method": {"name": "r²SCAN+rVV10 without spin–orbit coupling or phonons, as the bare bands' conductivity masses, averaged over each edge's carriers at 300 K", "program": "The DFT code and BoltzTraP2 26.3.1", "known_error": "Without spin–orbit coupling, masses in compounds of Tl, Pb, Bi, Po or At can be far off, and in our tests on two lead chalcogenides were about four times the measured ones or more."}, "notes": ["A carrier's mass is the harmonic mean over directions.", "The distance to the next band is the least at one k-point, among the states within 0.1 eV of the edge.", "Spin–orbit coupling on its heavy atoms can change the masses markedly.", "Values are capped at 50 mₑ. A heavier mass is only rough, and the interpolation's noise can make it far too light.", "Coordinates of k are in the reciprocal axes of the conventional cell.", "The remaining notes are on the crystal's structure and ground state.", "Without spin–orbit coupling, the gap in r²SCAN+rVV10 of a compound of Pb, Bi or Po can be far wider than the real one, as it is in PbTe and Bi₂Te₃.", "With spin–orbit coupling a gap in r²SCAN+rVV10 is usually too narrow, so it needn't be nearer the real one than the gap without."], "values": {"electron_mass_mₑ": 0.67, "electron_masses_by_direction_mₑ": {"along b": 0.28, "at 2° from a": 1.2, "at 2° from the normal to the ab plane": 7.7}, "electron_mass_within_layers_mₑ": 0.51, "electron_density_of_states_mass_mₑ": 1.7, "effective_density_of_conduction_states_at_300_K_per_cm3": 5.7e+19, "conduction_bottom_at": "near k = (1, 0.29, 0)", "distance_to_the_next_conduction_band_eV": 0.64, "hole_mass_mₑ": 2.3, "hole_masses_by_direction_mₑ": {"along b": 0.77, "at 4° from c": "over 50", "at 4° from the normal to the bc plane": "over 50"}, "hole_mass_within_layers_mₑ": 1.5, "hole_density_of_states_mass_mₑ": 5.1, "effective_density_of_valence_states_at_300_K_per_cm3": 2.9e+20, "valence_top_at": "zone-boundary point k = (0.5, 0.5, 0)", "distance_to_the_next_valence_band_eV": 0.3}, "structure": {"cell": {"a": 15.31, "b": 4.046, "c": 13.225, "beta": 97.77}, "sites": [["Bi", "2a", 0, 0, 0], ["Bi", "4i", 0.2152, 0, 0.8071], ["Te", "4i", 0.1613, 0, 0.5046], ["Te", "4i", 0.4753, 0, 0.2307], ["Cl", "2d", 0, 0.5, 0.5], ["Cl", "4i", 0.1569, 0, 0.2748], ["Cl", "4i", 0.176, 0, 0.0248], ["O", "4i", 0.0569, 0, 0.8021], ["O", "4i", 0.1644, 0, 0.6435], ["O", "4i", 0.2922, 0, 0.5001], ["O", "4i", 0.3492, 0, 0.1994], ["O", "4i", 0.49, 0, 0.8996]], "relaxed_in": "r²SCAN+rVV10", "starting_structure": "a measured one from the Crystallography Open Database"}, "ground_state": {"method": "r²SCAN+rVV10", "program": "dft", "energy_above_hull_meV_per_atom": 10, "magnetic_order": "none"}, "notes_on_the_results": {"notes": ["Holes, whose edge lies at the zone-boundary point k = (0.5, 0.5, 0): 0.77 mₑ along b, 55 at 4° from c and 120 at 4° from the normal to the bc plane, with a harmonic mean of 2.26. Within the layers the mass runs from 0.77 mₑ along b to 61 at 17° from [10−1], with a harmonic mean of 1.52. Their density-of-states mass, with all bands and valleys, is 5.06 mₑ. At the edge's own wavevector, the next band lies 0.40 eV lower. Among the states within 0.1 eV of the edge, that vertical distance falls to about 0.30 eV."]}, "run_times": {"this_property": ["r²SCAN+rVV10 single point with band energies, 6 runs (22 atoms, 24 k-points): from 13 s (bands at 48 k-points) to 38 s (bands at 320 k-points) on 16 vCPUs (AMD EPYC), summing to 2.8 min.", "r²SCAN+rVV10 single point with band energies (22 atoms, 24 k-points, bands at 1 k-point): 16 s on 4 vCPUs (AMD EPYC).", "BoltzTraP2, band interpolation and Boltzmann transport (22 atoms, 4 bands, 766 irreducible k-points): 26 s on 4 vCPUs (AMD EPYC).", "Together these used 48 vCPU-minutes."]}}